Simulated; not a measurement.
{"formula": "Ti2Fe2RuIrGa2", "space_group": "P-4m2", "property": "relaxed structure and formation energy", "method": {"name": "r²SCAN", "program": "dft", "known_error": "On magnetic metals in our tests, it missed measured formation enthalpies by 0.08 eV per atom and volumes by 2% on average. Its competing phases and elements may have used any of our builds. Put on one zero, their energies agreed within 0.13 meV per atom in nine of ten, but about one magnetic run in fifty ended in another state."}, "notes": ["A learned potential took the relaxation's first steps, and DFT finished it. No distortion of lower symmetry was looked for, except any that an order of spins or orbitals brings, so the crystal may be unstable against one.", "The values with spin–orbit coupling rest on a further run, with no atom moved and the spins started along c. All the others leave it out.", "The hull is built from a list of measured and predicted phases of these elements, in the same method. Most of those were relaxed by a learned potential and then loosely by DFT, which in a few left the potential's cell as it was.", "In our tests the cohesive energies of 22 transition metals missed by 0.4 eV per atom on average, and a compound carries its elements' errors in proportion.", "The states at the Fermi level are averaged over about 0.1 eV.", "A label such as Fe1 counts that element's sites, in the structure's order.", "Our list of phases has no other structure of this formula, so none was compared.", "r²SCAN puts the magnetic metals Cr, Fe and Co too low in energy beside many of their compounds, so one that has been made can seem unstable, most of all where that element is among its competing phases. In our tests, the formation energies of CoSb, Co₂P, Zr₂Co, HfCo₂, FeGe, FeSi and Cr₃Si lay about 0.1 to 0.2 eV per atom above measured ones, but those of Pt's alloys with Cr or Fe (CrPt₃, FePt, FePt₃ and Fe₃Pt) lay about as far below.", "r²SCAN can give a metal moments that are too large, or that the real one lacks, and can choose the wrong order."], "caution": "Some of these results are doubtful; see the notes after them.", "structure": {"cell": {"a": 4.225, "c": 5.951}, "sites": [["Ti", "2g", 0, 0.5, 0.2421], ["Fe", "1a", 0, 0, 0], ["Fe", "1c", 0.5, 0.5, 0.5], ["Ru", "1b", 0.5, 0.5, 0], ["Ir", "1d", 0, 0, 0.5], ["Ga", "2g", 0, 0.5, 0.7548]], "relaxed_in": "r²SCAN", "before_relaxation": {"source": "a calculated one from the Open Quantum Materials Database", "space_group": "P-4m2", "cell": {"a": 4.229, "c": 5.979}, "sites": [["Ti", "2g", 0, 0.5, 0.2452], ["Fe", "1a", 0, 0, 0], ["Fe", "1c", 0.5, 0.5, 0.5], ["Ru", "1b", 0.5, 0.5, 0], ["Ir", "1d", 0, 0, 0.5], ["Ga", "2g", 0, 0.5, 0.7534]]}}, "values": {"formation_energy_eV_per_atom": -0.521, "energy_above_hull_meV_per_atom": 70, "cohesive_energy_eV_per_atom": 5.25, "band_gap_eV": 0.0, "states_at_fermi_level_per_eV_per_atom": 0.26, "unenhanced_sommerfeld_coefficient_mJ_per_K2_per_mol_of_atoms": 0.61, "density_g_per_cm3": 10.01, "volume_Å3_per_atom": 13.27, "magnetic_order": "ferrimagnetic", "kind_of_order_is_decided_in_this_method": true, "net_moment_μB_per_formula_unit": 0.53, "formation_energy_with_spin_orbit_eV_per_atom": -0.517, "band_gap_with_spin_orbit_eV": 0.0, "states_at_fermi_level_with_spin_orbit_per_eV_per_atom": 0.27, "dimensions_of_bonding": 3, "is_polar": false, "nearest_neighbours_Å": {"Ti–Fe": 2.56, "Ti–Ru": 2.56, "Fe–Ga": 2.57, "Ir–Ga": 2.6}, "neighbours": {"Ti": "4 Fe (2 at 2.56 and 2 at 2.61 Å), 2 Ru at 2.56 Å, 2 Ir at 2.61 Å and 6 Ga (1 at 2.90, 4 at 2.99 and 1 at 3.05 Å)", "Fe1": "4 Ti at 2.56 Å, 4 Ga at 2.57 Å, 2 Ir at 2.98 Å and 4 Ru at 2.99 Å", "Fe2": "4 Ga at 2.60 Å, 4 Ti at 2.61 Å, 2 Ru at 2.98 Å and 4 Ir at 2.99 Å", "Ru": "4 Ti at 2.56 Å, 4 Ga at 2.57 Å and 6 Fe (2 at 2.98 and 4 at 2.99 Å)", "Ir": "4 Ga at 2.60 Å, 4 Ti at 2.61 Å and 6 Fe (2 at 2.98 and 4 at 2.99 Å)", "Ga": "4 Fe (2 at 2.57 and 2 at 2.60 Å), 2 Ru at 2.57 Å, 2 Ir at 2.60 Å and 6 Ti (1 at 2.90, 4 at 2.99 and 1 at 3.05 Å)"}, "lowest_mixture_of_other_formulas": [{"formula": "Fe3Ga", "space_group": "Pm-3m", "share_of_atoms": 0.333, "formation_energy_eV_per_atom": -0.126, "structure_is_from": "the Materials Project"}, {"formula": "TiIrGa", "space_group": "P-62m", "share_of_atoms": 0.312, "formation_energy_eV_per_atom": -0.865, "structure_is_from": "Alexandria"}, {"formula": "TiRu", "space_group": "Pm-3m", "share_of_atoms": 0.208, "formation_energy_eV_per_atom": -0.839, "structure_is_from": "the Materials Project"}, {"formula": "TiRuIrGa", "space_group": "F-43m", "share_of_atoms": 0.083, "formation_energy_eV_per_atom": -0.883, "structure_is_from": "Alexandria"}, {"formula": "TiGa2", "space_group": "I4_1/amd", "share_of_atoms": 0.062, "formation_energy_eV_per_atom": -0.483, "structure_is_from": "the Materials Project"}], "energy_above_that_mixture_meV_per_atom": 70}, "notes_on_the_results": {"notes": ["The formation energy is relative to ω-Ti (lower in r²SCAN than its usual form), ferromagnetic bcc Fe, hcp Ru, fcc Ir and α-Ga.", "In its magnetic order, a distortion strains the crystal by up to 0.3% and shifts atoms by up to 0.03 Å, which is averaged out in the structure that is given.", "Its electrons could fill whole bands, but these overlap the next by at least 1.05 eV."]}, "run_times": {"relaxation_and_ground_state": ["The learned potential PET-OMat, first guess at the structure, which DFT may not use (8 atoms): 7 s on 4 vCPUs (Intel Xeon).", "r²SCAN single point, 6 runs (8 atoms): from 17 s (294 k-points, light settings) to 53 s (768 k-points, spin-polarised) on 4 vCPUs (Intel Xeon), summing to 3.0 min.", "r²SCAN single point, 5 runs (16 atoms, spin-polarised): from 13 s (144 k-points, light settings) to 55 s (432 k-points) on 16 vCPUs, summing to 2.1 min.", "r²SCAN relaxation, 2 runs (spin-polarised): 18 s (8 atoms, 392 k-points, 5 steps) and 68 s (16 atoms, 225 k-points, 7 steps) on 16 vCPUs (AMD EPYC).", "r²SCAN single point, 5 runs (spin-polarised, light settings): from 61 s (16 atoms, 144 k-points) to 2.0 min (16 atoms, 147 k-points) on 4 vCPUs (Intel Xeon), summing to 7.5 min.", "r²SCAN single point, 2 runs (16 atoms, spin-polarised, light settings): 32 s (128 k-points) and 3.1 min (150 k-points) on 16 vCPUs (AMD EPYC).", "r²SCAN relaxation (16 atoms, 200 k-points, spin-polarised, 5 steps): 3.1 min on 16 vCPUs (AMD EPYC).", "r²SCAN single point with band energies (16 atoms, 432 k-points, bands at 188 k-points, spin-polarised): 66 s on 16 vCPUs (AMD EPYC).", "r²SCAN single point with density of states (16 atoms, 96 k-points, 768-point k-mesh for the density of states, spin-polarised): 34 s on 16 vCPUs (AMD EPYC).", "r²SCAN+SOC single point with density of states (16 atoms, 96 k-points, 768-point k-mesh for the density of states): 6.0 min on 16 vCPUs (Intel Xeon).", "Together these used 5.5 vCPU-hours."]}}